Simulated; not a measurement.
{"formula": "SrAg2GeSeS3", "space_group": "P1", "property": "refractive index and optical absorption", "method": {"name": "r²SCAN by independent particles, moved to HSE06's gap, without excitons, local fields, phonons or spin–orbit coupling", "program": "dft", "known_error": "In our tests on 54 crystals with direct gaps over 1.2 eV, it missed the refractive index measured below the gap by 3% on average, while Abbe numbers were about a quarter too high, and absorption near the edge was often only half the measured."}, "notes": ["The onsets share the error of HSE06's gap. In our tests on 80 compounds of Cu or Ag, HSE06 missed the measured gap by 0.35 eV on average, and was usually too narrow.", "Coordinates of k are in the reciprocal axes of the conventional cell.", "The remaining notes are on the crystal's structure and ground state.", "r²SCAN puts Cu's and Ag's filled d levels too high, so such a compound's gap is typically 0.6 to 1.1 eV too narrow, and can close."], "caution": "Some of these results are doubtful; see the notes after them.", "structure": {"cell": {"a": 6.221, "b": 6.255, "c": 6.255, "alpha": 111.7, "beta": 113.12, "gamma": 103.1}, "sites": [["Ag", "1a", 0, 0, 0], ["Ag", "1a", 0.4048, 0.375, -0.0014], ["Sr", "1a", 0.205, 0.6921, 0.4932], ["Ge", "1a", 0.718, 0.2068, 0.5087], ["Se", "1a", 0.354, 0.8391, 0.1128], ["S", "1a", 0.0684, 0.1817, 0.5084], ["S", "1a", 0.6867, 0.5501, 0.4977], ["S", "1a", 0.7314, 0.22, 0.8741]], "relaxed_in": "r²SCAN", "starting_structure": "a calculated one from the Open Quantum Materials Database"}, "values": {"refractive_index_at_long_wavelengths": 2.48, "electronic_permittivity": 6.18, "refractive_index_at_589_nm": 2.67, "refractive_index_at_589_nm_by_polarisation": {"at 47° from a": 2.51, "at 42° from b": 2.73, "at 49° from c": 2.77}, "birefringence_at_long_wavelengths": 0.184, "birefringence_at_589_nm": 0.255, "abbe_number": null, "onset_of_direct_absorption_at_1_per_μm_eV": 2.62, "onset_above_band_gap_eV": 1.36, "onset_of_direct_absorption_at_10_per_μm_eV": 3.27, "direct_absorption_at_589_nm_per_μm": 0.28, "efficiency_of_an_ideal_solar_cell_0.5_μm_thick_by_direct_absorption_percent": 8.0}, "ground_state": {"method": "r²SCAN", "program": "dft", "energy_above_hull_meV_per_atom": 5, "magnetic_order": "none"}, "notes_on_the_results": {"notes": ["Every transition is moved up by 0.61 eV, which makes the least direct gap 1.46 eV, as in HSE06. The band gap in HSE06 is 1.25 eV, and without phonons nothing is absorbed between the two.", "The transition across r²SCAN's least direct gap, at the zone-boundary point k = (0.5, 0.5, −0.5), is weak: its Kane energy 2|p|²/m is 0.05 eV, as a mean over polarisations. The first transition at that point whose mean Kane energy is 1 eV or more lies 1.97 eV higher.", "Direct absorption that is under 1 per μm, but can still matter in a thick piece, begins at the least direct gap of 1.46 eV.", "Some polarisation reaches 1 per μm at 2.38 eV, and at 2.82 eV all of them do, a spread of 0.44 eV. The first polarisation lies at 51° from c and the last at 44° from b, 88° apart.", "Up to 8 eV, the mean ε₂, smoothed, has peaks of 5.6 at 3.9 eV, 7.6 at 5.0 eV and 8.3 at 6.8 eV.", "Light of 589 nm lies above the direct gap, so the index there is the real part of a complex one, which we haven't tested and which can change fast with the wavelength. The mean index rises by 0.1691 from 656 to 486 nm, for an Abbe number of 9.9, which doesn't count, since the crystal absorbs at or near those wavelengths.", "Sunlight (AM1.5G) offers 37.5 mA/cm² above the band gap of 1.25 eV, of which a film 500 nm thick on a mirror, with no reflection at its front, absorbs 9.4 by direct transitions. With only the radiative loss of a perfect absorber with that gap, a film's efficiency would be 8.0%."]}, "run_times": {"this_property": ["HSE06 single point with band energies (8 atoms, 100 k-points, bands at 2 k-points): 51 s on 16 vCPUs (AMD EPYC).", "r²SCAN single point with independent-particle optics, 2 runs (8 atoms, 180 k-points): 64 s (1 k-point for the optics, 18 empty bands) and 10 min (41 empty bands) on 4 vCPUs (AMD EPYC).", "Together these used 58 vCPU-minutes."]}}